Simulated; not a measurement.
{"material": "Al0.67Sc0.33N with Mg on 4.17% of the cation sites and O on 4.17% of the anion sites, stress-free", "series": ["Wurtzites with 2 Mg on cation sites and 2 O on anion sites, in a cell of 48 formula units, stress-free: the host changes", "Al0.67Sc0.33N with n Mg on cation sites and n O on anion sites, in a cell of 48 formula units, stress-free: the number n changes", "Al0.67Sc0.33N with 2 X on cation sites and 2 O on anion sites, in a cell of 48 formula units, stress-free: the element X changes"], "method": "Plane-wave PAW DFT in our DFT code, with static nuclei, in a neutral periodic cell of 48 formula units, Al30Sc16Mg2N46O2. Structures were searched with the learned potential PET-MAD, which also proposed the steps, and relaxed on r²SCAN+rVV10's forces at the k-point (¼, ¼, ¼). Values in r²SCAN, PBEsol and LDA are each relaxed again in that functional, on its own lattice, and HSE06's are single points on the r²SCAN+rVV10 structures. Energies, gaps and charges are taken on four k-points that include Γ, after a search for lower electronic states, which also tries spin in the main method, and in the others if the gap is narrow. A gap is between the last filled and the first empty level there, a defect's included. The smooth cutoff is centred at 570 eV, or 510 eV in HSE06. The cell's size and c/a are free, and it keeps its hexagonal shape. The cations are in one fixed quasi-random arrangement. Coordinations are Hoppe's effective ones, with their weighted bond lengths. The dopants' and vacancies' sites aren't searched again in the reversed state, so it can differ in energy. Uniform reversal is a climbing elastic band on which the columns of atoms along c are held in step. The atoms are otherwise free. A barrier is its top over the starting state. That top wasn't tested for a second unstable direction, so a lower way may lie beside it. The polarisation is half the charge that a reversal moves along c, by Berry phases. Those phases, and the images' and the reversed state's energies, are at (¼, ¼, ¼). The steepest slope is the field along c at which the band's own path would run downhill throughout. Nothing is relaxed in a field, so it only estimates the intrinsic coercive field. Real films switch by nuclei and moving walls, at lower fields. The free path holds no atoms, and its barrier depends on the cell's size. It was searched with PET-MAD, on which its way between the saddles rests. The other methods have only the saddle that is highest in the main one.", "known_errors": ["The checks against measurements give mean differences, for r²SCAN+rVV10 unless another method is named. Our marks were set beforehand. A value's is in brackets, and changes between compositions or stresses have to be within 50% of their size, with 80% going the right way.", "The polarisation, against the remanent one of AlScN, AlBN, AlYN, AlGdN, GaScN and ZnMgO films: 7% off on 15 values (mark 10%); the changes are 37% off; 6 of 6 go the right way. This met our marks.", "The steepest slope of a uniform reversal's energy against its polarisation, in stress-free cells, against alloy films' coercive fields: 4.0 times as large on 9 values (mark 50%). This missed our marks. In clamped AlScN it's 6 times. Films switch by nuclei and moving walls.", "That slope's relative changes, against those of coercive fields: the changes are 39% off; 12 of 14 go the right way. This met our marks.", "Barriers have no measured values. Other dopants weren't checked, nor the effects of vacancies.", "VASP's r²SCAN+rVV10 differs by 1% on 6 barriers (of 228 meV per formula unit on average).", "In undoped crystals, on 24 barriers (of 409 meV per formula unit on average), the differences from the RPA are 3% for r²SCAN+rVV10, 4% for r²SCAN, 8% for PBEsol, 4% for LDA and 2% for HSE06.", "The free path is searched twice, the second time harder, and the lower sound one is kept. ", "Our DFT code warns that the Berry phases' mesh is coarse, but 2×2×4 k-points changed 7 polarisations by 0.2% at most.", "Another quasi-random arrangement of the dopants changed 12 uniform barriers by 4% on average, and 19 meV per formula unit at most."], "starting_state": {"r²SCAN+rVV10": {"a_A": 3.279, "c_A": 4.96, "c_over_a": 1.512, "mean_u": 0.3995, "least_and_most_buckling_of_a_column_A": [0.32, 0.61], "volume_per_cation_site_A3": 23.09, "by_element": {"Al": {"coordination": 4.0, "bond_A": 1.905, "bader_charge_e": 2.49}, "Sc": {"coordination": 4.0, "bond_A": 2.074, "bader_charge_e": 1.89}, "Mg": {"coordination": 4.0, "bond_A": 2.059, "bader_charge_e": 1.7}, "N": {"coordination": 3.8, "bond_A": 1.947, "bader_charge_e": -2.29}, "O": {"coordination": 3.8, "bond_A": 1.995, "bader_charge_e": -1.59}}}, "gap_eV": {"r²SCAN+rVV10": 3.57, "HSE06": 4.44}}, "uniform_reversal": {"by the layered hexagonal structure": {"motion": "Each buckled layer flattens, and buckles the other way.", "barrier_meV_per_formula_unit": {"r²SCAN+rVV10": 69.9, "r²SCAN": 78.6, "PBEsol": 43.6, "LDA": 37.1, "HSE06": 69.2}, "polarisation_uC_per_cm2": {"r²SCAN+rVV10": 104.1, "r²SCAN": 105.4, "PBEsol": 101.4, "LDA": 100.6}, "steepest_slope_as_a_field_there_and_back_MV_per_cm": {"r²SCAN+rVV10": [10.4, 10.4], "r²SCAN": [11.5, 11.6], "PBEsol": [7.0, 7.1], "LDA": [6.3, 6.4]}, "reversed_state's_energy_meV_per_formula_unit": {"r²SCAN+rVV10": 6.1, "r²SCAN": 5.8, "PBEsol": 5.8, "LDA": 6.2}, "r²SCAN+rVV10": {"anions'_mean_travel_against_the_cations_A": 1.007, "effective_charge_of_an_anion_over_that_travel_e": -2.98, "images": {"charge_switched_uC_per_cm2": [0.0, 7.7, 17.4, 31.0, 50.0, 75.1, 110.8, 137.8, 161.1, 178.6, 191.3, 200.8, 208.2], "energy_meV_per_formula_unit": [0.0, 4.9, 18.2, 38.1, 57.3, 64.8, 64.8, 69.5, 61.3, 42.8, 24.2, 11.0, 6.1], "largest_force_left_eV_per_A": 0.03}}, "top": {"r²SCAN+rVV10": {"a_A": 3.407, "c_A": 4.403, "c_over_a": 1.292, "mean_u": 0.5313, "least_and_most_buckling_of_a_column_A": [-0.16, -0.09], "volume_per_cation_site_A3": 22.13, "by_element": {"Al": {"coordination": 4.2, "bond_A": 1.947, "bader_charge_e": 2.51}, "Sc": {"coordination": 4.7, "bond_A": 2.102, "bader_charge_e": 1.88}, "Mg": {"coordination": 4.7, "bond_A": 2.092, "bader_charge_e": 1.71}, "N": {"coordination": 4.2, "bond_A": 1.993, "bader_charge_e": -2.29}, "O": {"coordination": 3.9, "bond_A": 2.013, "bader_charge_e": -1.62}}}, "gap_eV": {"r²SCAN+rVV10": 2.17, "HSE06": 3.0}}}}, "lowest_free_path_found": {"search": "PET-MAD relaxed 10 paths, towards 1 reversed state. The one that was kept, by its r²SCAN+rVV10 top, began as the route by the layered hexagonal structure, taken as a moving front. It has 3 high summits in PET-MAD, of which r²SCAN+rVV10 refined 2.", "barrier_meV_per_formula_unit": {"r²SCAN+rVV10": 60.6, "r²SCAN": 69.1, "PBEsol": 31.4, "LDA": 24.0, "HSE06": 59.8}, "r²SCAN+rVV10": {"barrier_eV_per_cell": 2.91, "barrier_over_the_lowest_uniform_one": 0.87, "columns_at_the_top": {"under a fifth of the way": 0, "on their way": 24, "over four fifths of the way": 0}}, "top": {"r²SCAN+rVV10": {"a_A": 3.417, "c_A": 4.363, "c_over_a": 1.277, "mean_u": 0.487, "least_and_most_buckling_of_a_column_A": [-0.14, 0.23], "volume_per_cation_site_A3": 22.06, "by_element": {"Al": {"coordination": 4.3, "bond_A": 1.955, "bader_charge_e": 2.51}, "Sc": {"coordination": 4.8, "bond_A": 2.109, "bader_charge_e": 1.89}, "Mg": {"coordination": 4.7, "bond_A": 2.099, "bader_charge_e": 1.71}, "N": {"coordination": 4.4, "bond_A": 2.002, "bader_charge_e": -2.3}, "O": {"coordination": 3.9, "bond_A": 2.011, "bader_charge_e": -1.59}}}, "gap_eV": {"r²SCAN+rVV10": 2.05, "HSE06": 2.89}}}, "changes": {"from": "AlN with Sc on 33.3% of the cation sites, stress-free", "the barrier to uniform reversal by the layered hexagonal structure, in meV per formula unit": {"r²SCAN+rVV10": -11.9, "r²SCAN": -12.6, "PBEsol": -9.1, "LDA": -8.9, "HSE06": -11.1, "methods_agree_on_the_sign": "yes"}, "the barrier on the lowest free path found, in meV per formula unit": {"r²SCAN+rVV10": 0.6, "r²SCAN": 11.0, "HSE06": 2.9, "methods_agree_on_the_sign": "no"}, "the polarisation that reverses by the layered hexagonal structure, in μC/cm²": {"r²SCAN+rVV10": -6.4, "r²SCAN": -5.9, "PBEsol": -7.0, "LDA": -8.0, "methods_agree_on_the_sign": "yes"}}, "r²SCAN+rVV10_structure_at_the_top_by_the_layered_hexagonal_structure": {"cell_A": [[10.221, 0.0, 0.0], [0.0, 11.802, 0.0], [0.0, 0.0, 8.805]], "fractional_positions": {"Al": "0.9982 0.0110 0.9632; 0.1591 0.2498 0.9624; 0.9969 0.1621 0.2195; 0.9946 0.0064 0.4683; 0.1586 0.2465 0.4687; 0.9946 0.1659 0.7120; 0.1592 0.4136 0.7067; 0.1607 0.9262 0.2181; 0.9910 0.4994 0.4797; 0.9951 0.6704 0.7067; 0.1592 0.9227 0.7131; 0.3290 0.1675 0.2144; 0.5006 0.4118 0.2132; 0.5050 0.2488 0.4612; 0.3340 0.4949 0.9615; 0.5050 0.7442 0.9570; 0.5036 0.9178 0.2188; 0.5070 0.7517 0.4763; 0.5075 0.9152 0.7144; 0.8330 0.2468 0.9525; 0.6723 0.1621 0.2296; 0.6703 0.9968 0.4632; 0.8328 0.2464 0.4788; 0.6700 0.1588 0.7052; 0.6660 0.5016 0.9857; 0.8380 0.9235 0.2217; 0.6708 0.4971 0.4500; 0.8323 0.7546 0.4625; 0.6744 0.6712 0.7111; 0.8363 0.9202 0.7103", "Sc": "0.1666 0.4088 0.2236; 0.9983 0.4970 0.9509; 0.1614 0.7564 0.9711; 0.1600 0.7567 0.4650; 0.3326 0.9966 0.9699; 0.5072 0.2483 0.9795; 0.3374 0.0022 0.4679; 0.3307 0.1715 0.7209; 0.5116 0.4151 0.7246; 0.3395 0.6685 0.2182; 0.3375 0.4924 0.4736; 0.3331 0.6684 0.7200; 0.6715 0.9994 0.9721; 0.8317 0.4038 0.2208; 0.8332 0.7554 0.9710; 0.6649 0.6714 0.2255", "Mg": "0.9966 0.6704 0.2254; 0.8296 0.4140 0.7137", "N": "0.9983 0.0041 0.2371; 0.1616 0.2351 0.2368; 0.9973 0.1668 0.4853; 0.1506 0.4100 0.4808; 0.9977 0.0044 0.7299; 0.1489 0.2544 0.7305; 0.9966 0.1724 0.9815; 0.1740 0.4107 0.9804; 0.1701 0.7654 0.2300; 0.9856 0.6619 0.4825; 0.1542 0.9305 0.4832; 0.0063 0.5067 0.7181; 0.1533 0.7598 0.7282; 0.9974 0.6633 0.9820; 0.1519 0.9303 0.9848; 0.3369 0.0029 0.2298; 0.5007 0.2474 0.2346; 0.3334 0.1820 0.4794; 0.5200 0.4097 0.4835; 0.3351 0.9899 0.7289; 0.5161 0.2417 0.7332; 0.3212 0.1736 0.9849; 0.5025 0.4252 0.9823; 0.3433 0.4893 0.2333; 0.5017 0.7632 0.2445; 0.3433 0.6697 0.4833; 0.5143 0.9125 0.4859; 0.3250 0.4875 0.7305; 0.5154 0.7533 0.7262; 0.3439 0.6592 0.9752; 0.5027 0.9006 0.9841; 0.6672 0.9991 0.2380; 0.8356 0.2345 0.2460; 0.6650 0.1619 0.4751; 0.8287 0.4152 0.4797; 0.6700 0.9985 0.7265; 0.8292 0.2371 0.7220; 0.6815 0.1694 0.9953; 0.8206 0.4081 0.9794; 0.6576 0.4924 0.2275; 0.8305 0.7661 0.2396; 0.6698 0.6603 0.4863; 0.8352 0.9203 0.4830; 0.8333 0.7554 0.7236; 0.6597 0.6606 0.9800; 0.8481 0.9272 0.9855", "O": "0.9969 0.5001 0.2472; 0.6733 0.5170 0.7438"}}, "run_times": ["one route's r²SCAN+rVV10 relaxations and elastic bands in our DFT code, with starts and steps from PET-MAD (96 atoms): 1,493 s on 8 vCPUs (Intel Xeon).", "a search for paths with PET-MAD, and its r²SCAN+rVV10 saddles in our DFT code, 2 runs (96 atoms): 3,154 to 4,995 s each on 16 vCPUs (AMD EPYC, Intel Xeon).", "r²SCAN+rVV10 single points in our DFT code, with a search for lower electronic states and Bader charges (96 atoms): 574 s on 8 vCPUs (AMD EPYC).", "the phases, bands and saddle relaxed again in r²SCAN, in our DFT code, with steps from PET-MAD (96 atoms): 459 s on 8 vCPUs (AMD EPYC).", "r²SCAN single points in our DFT code, with a search for lower electronic states (96 atoms): 299 s on 8 vCPUs (Intel Xeon).", "the phases, bands and saddle relaxed again in PBEsol, in our DFT code, with steps from PET-MAD (96 atoms): 607 s on 8 vCPUs (Intel Xeon).", "PBEsol single points in our DFT code, with a search for lower electronic states (96 atoms): 135 s on 8 vCPUs (Intel Xeon).", "the phases, bands and saddle relaxed again in LDA, in our DFT code, with steps from PET-MAD (96 atoms): 607 s on 8 vCPUs (Intel Xeon).", "LDA single points in our DFT code, with a search for lower electronic states (96 atoms): 124 s on 8 vCPUs (Intel Xeon).", "HSE06 single points in our DFT code, with a search for lower electronic states (96 atoms): 38 s on one H100.", "r²SCAN+rVV10 single points in our DFT code, with a search for lower electronic states and Berry phases (96 atoms): 860 s on 8 vCPUs (Intel Xeon).", "r²SCAN single points in our DFT code, with a search for lower electronic states and Berry phases (96 atoms): 460 s on 8 vCPUs (Intel Xeon).", "PBEsol single points in our DFT code, with a search for lower electronic states and Berry phases (96 atoms): 197 s on 8 vCPUs (Intel Xeon).", "LDA single points in our DFT code, with a search for lower electronic states and Berry phases (96 atoms): 115 s on 8 vCPUs (Intel Xeon)."]}